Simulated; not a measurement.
{"formula": "Ti8C2N3", "space_group": "C2/m", "property": "plasma frequency and Fermi velocity", "method": {"name": "r²SCAN", "program": "The DFT code and BoltzTraP2 26.3.1", "known_error": "In our tests on 28 metals, its plasma frequencies missed the measured ones by 13% in the median and were mostly too high, most of all in the magnets Fe and FeSn, at 1.7 and 2.6 times the measured."}, "notes": ["BoltzTraP2 interpolated the bands from 376 irreducible k-points. The sums over the Fermi surface are at 300 K, without spin–orbit coupling. The plasma frequency is Drude's, unscreened. All electrons are taken to have one mean free path λ, which isn't calculated. Correlations that make electrons heavier are left out."], "structure": {"cell": {"a": 10.48, "b": 6.043, "c": 5.175, "beta": 109.97}, "sites": [["Ti", "4i", 0.1184, 0, 0.7433], ["Ti", "4i", 0.3772, 0, 0.2716], ["Ti", "8j", 0.1244, 0.2408, 0.2608], ["C", "4i", 0.252, 0, 0.5119], ["N", "2a", 0, 0, 0], ["N", "4h", 0, 0.2501, 0.5]], "relaxed_in": "r²SCAN", "starting_structure": "a calculated one from the Alexandria database"}, "values": {"plasma_frequency_eV": 2.87, "rms_fermi_velocity_1e5_m_per_s": 2.72, "resistivity_times_mean_free_path_1e-16_ohm_m2": 17.0, "lowest_plasma_frequency_eV": 2.35, "highest_plasma_frequency_eV": 3.32, "resistivity_times_mean_free_path_along_best_axis_1e-16_ohm_m2": 13.6, "resistivity_times_mean_free_path_along_worst_axis_1e-16_ohm_m2": 22.7}, "ground_state": {"method": "r²SCAN", "program": "dft", "energy_above_hull_meV_per_atom": 30, "magnetic_order": "none"}, "notes_on_the_results": {"notes": ["The plasma frequency is 3.32 eV along a, 2.86 along b and 2.35 normal to the ab plane, with a root mean square of 2.87.", "The resistivity times λ is 13.6 × 10⁻¹⁶ Ω m² along a, 17.1 along b and 22.7 normal to the ab plane, with a harmonic mean of 17.0."]}, "run_times": {"this_property": ["r²SCAN single point with band energies, 3 runs (13 atoms, 320 k-points): from 11 s (bands at 150 k-points) to 14 s (bands at 320 k-points) on 16 vCPUs (AMD EPYC), summing to 37 s.", "BoltzTraP2, band interpolation and Boltzmann transport, 2 runs (13 atoms, 6 bands): 3 s (150 irreducible k-points) and 4 s (376 irreducible k-points) on 4 vCPUs (AMD EPYC).", "Together these used 10 vCPU-minutes."]}}